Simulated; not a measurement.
{"material": "amorphous Ta₄₅Nb₃₁Hf₁₈Al₆ oxide", "family": "amorphous high-κ oxides", "design": {"base": "Ta", "second": "Al", "second_percent": 6, "third": "Nb", "third_percent": 31, "fourth": "Hf", "fourth_percent": 18, "nitrogen": 0}, "nominal_atomic_percent": {"Al": 1.79, "Hf": 5.37, "Nb": 9.25, "O": 70.15, "Ta": 13.43}, "method": "One cell of this glass, which learned potentials quenched from the melt and DFT then relaxed. One cell's values scatter about the glass's. Springs kept the hot anions from pairing. So fast a quench leaves more disorder than a real glass has, and the composition may really crystallise or unmix. VASP then calculated the cells in r²SCAN+rVV10 at one k-point, without spin. A cell counts as relaxed if no force is over 0.15 eV/Å. A learned potential proposes how the ions follow a strain or a field, and directions in which it slides are pinned. That can leave one cell's modulus a fifth too high. The moduli are Voigt's averages, an upper bound. Neighbours are counted within 1.32 times the cation's usual distance to its three nearest anions, and their means are over the cations. The mean bond length averages each kind of bond's median. The formation energy is from the elements' crystals and molecules, whose runs had their own cutoff and k-meshes, with no correction. The electrons' responses are plain r²SCAN's. The spectrum is of independent electrons on a finer mesh, with the empty bands raised by HSE06's shift. Tauc's line is fitted where α is 30,000 to 200,000 per cm, and no gap is given where it ends well below the cells' lowest transitions. The index is at 633 nm, from ε∞ in a finite field, with that spectrum's dispersion.", "check_against_measurements": {"summary": "Against measurements on dense films and bulk glasses of oxides and oxynitrides, this method's mean error, and its root-mean-square error in a change, were: density 1% low and 5% (45 cases); Young's modulus 18% low and 21% (29 cases); index 1% high and 3% (34 cases); dielectric constant κ 3% low and 37% (76 cases); Tauc gap 13% low and 23% (31 cases, and 1 with no value). Over amorphous materials of all sorts, they were 1% high and 2% for 50 bond lengths, and 1% high and 13% for 53 coordination numbers. No formation energy or thermal conductivity was compared.", "properties": {"density": {"bar": "met", "least_change_taken_as_resolved": "12%"}, "Young's modulus": {"bar": "missed, with an error in a change of 21% (23% among films), against a bar of 11% and 64% for predicting no change", "least_change_taken_as_resolved": "26%"}, "refractive index": {"bar": "missed, with an error in a change of 4.1% among films, against a bar of 3.5% and 19% for predicting no change", "least_change_taken_as_resolved": "7%"}, "dielectric constant κ": {"bar": "missed, with an error in a change of 37% (45% among films), against a bar of 15% and 90% for predicting no change", "least_change_taken_as_resolved": "57%"}, "Tauc gap": {"bar": "missed, with an error in a change of 23%, against a bar of 9% and 39% for predicting no change", "least_change_taken_as_resolved": "26%"}, "mean bond length": {"bar": "missed, with an error in a change of 2.7% among films, against a bar of 2% and 22% for predicting no change", "least_change_taken_as_resolved": "4%"}, "mean coordination number": {"bar": "missed, with an error in a change of 13% (15% among films), against a bar of 10% and 69% for predicting no change", "least_change_taken_as_resolved": "17%"}}}, "atoms_in_the_cell": {"Al": 1, "Hf": 6, "Nb": 9, "O": 71, "Ta": 14}, "density_g_per_cm3": 6.798, "youngs_modulus_gpa": 98.589, "mean_coordination": 5.833, "mean_bond_length_angstrom": 2.0, "formation_energy_ev_per_atom": -3.087, "static_dielectric_constant": 21.187, "refractive_index": 2.135, "tauc_gap_ev": 4.363, "bulk_modulus_gpa": 83.268, "shear_modulus_gpa": 37.841, "electronic_dielectric_constant": 4.361, "hse06_gap_between_levels_at_gamma_ev": 4.358, "failures": [], "structure_from_the_learned_potential": {"cubic_cell_side_angstrom": 11.096, "positions_angstrom": {"Al": [[2.468, 5.374, 3.434]], "Hf": [[9.308, 10.701, 10.084], [3.467, 6.981, 7.923], [4.882, 4.352, 6.322], [5.687, 5.69, 10.946], [8.798, 6.899, 3.216], [10.417, 1.246, 6.862]], "Nb": [[8.078, 4.225, 5.44], [3.953, 2.371, 9.845], [4.417, 11.03, 1.396], [3.524, 8.127, 1.763], [6.793, 3.901, 2.647], [9.88, 7.026, 7.318], [10.352, 4.701, 1.017], [6.579, 2.191, 8.199], [0.298, 2.572, 9.765]], "O": [[8.387, 0.878, 0.108], [4.86, 3.442, 2.787], [6.538, 0.544, 7.378], [8.526, 3.784, 1.403], [10.968, 0.855, 10.179], [6.908, 7.308, 10.831], [4.481, 0.732, 3.53], [3.209, 0.009, 6.27], [6.239, 10.784, 1.763], [3.643, 0.542, 9.054], [8.37, 4.939, 3.621], [1.486, 9.503, 9.376], [6.857, 3.774, 6.961], [0.027, 8.038, 6.271], [2.755, 7.306, 3.389], [5.938, 1.795, 9.982], [4.0, 6.731, 0.545], [8.877, 5.796, 6.003], [10.894, 1.075, 4.898], [2.283, 6.766, 9.545], [8.231, 2.28, 8.96], [9.813, 3.463, 10.605], [4.779, 3.126, 8.215], [3.795, 1.499, 0.517], [3.397, 4.707, 4.834], [4.428, 2.518, 5.646], [10.588, 7.569, 8.906], [4.279, 9.077, 4.907], [6.222, 4.52, 4.699], [3.461, 8.915, 7.735], [5.261, 8.503, 2.5], [0.94, 3.334, 5.478], [4.174, 9.617, 0.301], [2.183, 5.544, 1.739], [3.859, 4.316, 10.592], [10.988, 4.117, 2.621], [8.783, 8.584, 6.676], [6.978, 7.498, 4.266], [10.25, 1.802, 2.724], [6.249, 8.758, 7.284], [8.152, 6.675, 8.37], [2.225, 3.491, 3.101], [9.293, 2.838, 5.744], [2.251, 6.94, 6.2], [2.119, 1.238, 3.887], [1.538, 9.581, 4.537], [6.321, 5.457, 1.743], [10.29, 9.229, 10.993], [10.526, 7.689, 3.733], [7.593, 2.458, 3.915], [2.174, 2.589, 9.283], [3.095, 10.053, 2.486], [8.112, 8.451, 2.152], [8.75, 0.297, 5.776], [6.852, 4.26, 10.228], [5.017, 6.535, 6.348], [8.381, 10.831, 3.151], [1.096, 3.862, 0.04], [10.822, 2.821, 8.058], [9.425, 6.224, 1.482], [1.798, 8.279, 0.836], [1.021, 5.737, 4.442], [7.731, 9.563, 9.143], [5.232, 6.723, 9.009], [9.358, 11.011, 8.045], [6.82, 9.841, 5.059], [3.082, 4.891, 7.429], [0.352, 6.178, 11.024], [6.528, 2.535, 1.316], [0.123, 5.524, 7.219], [0.958, 0.323, 7.471]], "Ta": [[0.638, 2.53, 3.752], [5.729, 8.115, 5.542], [6.917, 7.798, 9.062], [8.996, 1.2, 4.034], [1.59, 5.018, 6.215], [2.261, 5.445, 11.044], [3.124, 10.617, 4.503], [2.529, 10.547, 8.08], [6.923, 9.502, 3.029], [7.835, 10.153, 6.956], [3.769, 2.54, 3.919], [0.636, 8.178, 10.428], [7.808, 2.722, 10.992], [1.028, 7.772, 4.723]]}}, "structure_relaxed_by_dft": {"cubic_cell_side_angstrom": 11.103, "positions_angstrom": {"Al": [[2.455, 5.376, 3.454]], "Hf": [[9.315, 10.718, 10.083], [3.479, 6.988, 7.923], [4.885, 4.344, 6.32], [5.691, 5.716, 10.945], [8.801, 6.906, 3.191], [10.425, 1.242, 6.862]], "Nb": [[8.077, 4.217, 5.426], [3.957, 2.39, 9.858], [4.41, 11.043, 1.419], [3.495, 8.139, 1.765], [6.796, 3.919, 2.636], [9.884, 7.009, 7.32], [10.359, 4.696, 1.018], [6.582, 2.189, 8.192], [0.297, 2.582, 9.769]], "O": [[8.38, 0.901, 0.073], [4.861, 3.455, 2.765], [6.556, 0.527, 7.389], [8.533, 3.789, 1.414], [10.974, 0.864, 10.193], [6.91, 7.323, 10.837], [4.481, 0.717, 3.512], [3.205, 0.021, 6.28], [6.236, 10.784, 1.739], [3.658, 0.556, 9.065], [8.372, 4.955, 3.623], [1.49, 9.509, 9.385], [6.854, 3.767, 6.945], [0.023, 8.023, 6.288], [2.723, 7.317, 3.417], [5.946, 1.81, 9.977], [4.014, 6.735, 0.545], [8.893, 5.781, 6.014], [10.907, 1.07, 4.891], [2.292, 6.774, 9.542], [8.234, 2.316, 8.938], [9.814, 3.465, 10.61], [4.78, 3.128, 8.214], [3.804, 1.494, 0.515], [3.399, 4.699, 4.84], [4.46, 2.51, 5.632], [10.593, 7.568, 8.921], [4.272, 9.088, 4.927], [6.222, 4.532, 4.691], [3.461, 8.922, 7.734], [5.248, 8.52, 2.531], [0.942, 3.324, 5.493], [4.156, 9.609, 0.333], [2.223, 5.543, 1.758], [3.866, 4.319, 10.595], [11.004, 4.129, 2.632], [8.801, 8.58, 6.709], [7.005, 7.492, 4.268], [10.252, 1.802, 2.721], [6.263, 8.743, 7.282], [8.168, 6.659, 8.392], [2.224, 3.489, 3.105], [9.295, 2.813, 5.733], [2.245, 6.933, 6.209], [2.133, 1.242, 3.9], [1.527, 9.591, 4.564], [6.346, 5.484, 1.741], [10.295, 9.248, 11.006], [10.531, 7.676, 3.739], [7.596, 2.491, 3.928], [2.176, 2.597, 9.306], [3.067, 10.048, 2.5], [8.112, 8.467, 2.138], [8.778, 0.272, 5.769], [6.855, 4.278, 10.226], [5.017, 6.529, 6.352], [8.354, 10.857, 3.164], [1.087, 3.879, 0.045], [10.833, 2.823, 8.058], [9.433, 6.228, 1.459], [1.805, 8.26, 0.834], [1.012, 5.725, 4.468], [7.742, 9.573, 9.149], [5.239, 6.726, 9.013], [9.362, 11.028, 8.051], [6.828, 9.829, 5.066], [3.098, 4.893, 7.44], [0.368, 6.193, 11.051], [6.54, 2.532, 1.319], [0.13, 5.508, 7.263], [0.957, 0.323, 7.484]], "Ta": [[0.638, 2.532, 3.762], [5.736, 8.109, 5.538], [6.932, 7.809, 9.059], [8.999, 1.215, 4.04], [1.59, 5.01, 6.24], [2.271, 5.472, 11.06], [3.119, 10.61, 4.508], [2.542, 10.566, 8.083], [6.917, 9.509, 3.026], [7.846, 10.161, 6.955], [3.781, 2.545, 3.907], [0.616, 8.189, 10.418], [7.813, 2.745, 10.987], [1.034, 7.769, 4.725]]}}, "run_times": ["melt and quench on the learned potential PET-MAD-S 1.6 (with VASP's single points, to correct its pressure), 6 runs (97 to 101 atoms): 6,293 to 7,910 s each on 4 vCPUs (AMD EPYC).", "r²SCAN+rVV10 relaxation in VASP, 6 runs (97 to 101 atoms): 368 to 1,012 s each on 16 vCPUs (AMD EPYC, Intel Xeon).", "r²SCAN response to a field in VASP, 4 runs (97 to 101 atoms): 1,106 to 3,997 s each on 16 vCPUs (AMD EPYC, Intel Xeon).", "r²SCAN+rVV10 force constants in VASP, 4 runs (97 to 101 atoms): 606 to 1,126 s each on 16 vCPUs (AMD EPYC).", "r²SCAN+rVV10 elastic constants in VASP, 6 runs (97 to 101 atoms): 772 to 1,915 s each on 16 vCPUs (AMD EPYC, Intel Xeon).", "HSE06 levels in VASP, 4 runs (97 to 101 atoms): 238 to 292 s each on 16 vCPUs (AMD EPYC, Intel Xeon).", "r²SCAN optical spectrum in VASP, 4 runs (97 to 101 atoms): 566 to 871 s each on 16 vCPUs (AMD EPYC, Intel Xeon)."]}